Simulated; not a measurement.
{"formula": "MgCr2Pd8", "space_group": "C2/m", "property": "magnetic moments under pressure", "method": {"name": "r²SCAN, from cells of slightly less and more volume with the shape and atoms relaxed, at 0 K", "program": "dft", "known_error": "In our tests of r²SCAN on three strongly magnetic metals, the net moment's fall with pressure was within 12% of the measured one in two of them, but three times too small in YFe₂, and in 29 crystals whose d ln m/d ln V was 1 or more, another meta-GGA found no magnetic order in half, and typically differed by a factor of two in the rest."}, "notes": ["The remaining notes are on the crystal's structure and ground state.", "r²SCAN puts the magnetic metals Cr, Fe and Co too low in energy beside many of their compounds, so one that has been made can seem unstable, most of all where that element is among its competing phases.", "A non-collinear magnetic order, of which none was calculated, may be lower.", "r²SCAN can give a metal moments that are too large, or that the real one lacks, and can choose the wrong order."], "structure": {"cell": {"a": 13.945, "b": 3.953, "c": 6.193, "beta": 106.26}, "sites": [["Mg", "2a", 0, 0, 0], ["Cr", "4i", 0.274, 0, 0.3588], ["Pd", "4i", 0.096, 0, 0.4608], ["Pd", "4i", 0.1816, 0, 0.9179], ["Pd", "4i", 0.3581, 0, 0.8059], ["Pd", "4i", 0.4548, 0, 0.2718]], "relaxed_in": "r²SCAN", "starting_structure": "a calculated one from the Alexandria database"}, "values": {"log_moment_slope_with_log_volume": 0.63, "hydrostatic_bulk_modulus_GPa": 154}, "ground_state": {"method": "r²SCAN", "program": "dft", "energy_above_hull_meV_per_atom": 17, "magnetic_order": "antiferromagnetic"}, "notes_on_the_results": {"notes": ["With 2% less and more volume (steps of 0.02 in ln V), and the shape and atoms relaxed, in the same magnetic order, the pressure changes by +3.24 and −2.92 GPa, which is a bulk modulus of 154 GPa. Each 1% of volume changes a by 0.32%, b by 0.34% and c by 0.35%, and the angles too.", "The integral of the spin density's size, which is 0.71 μB per atom, changes by −1.28% when squeezed and by +1.23% when stretched, so d ln m/d ln V is 0.63."]}, "run_times": {"this_property": ["r²SCAN relaxation in a fixed cell, 9 runs (11 atoms, 600 k-points, spin-polarised): from 37 s (1 step) to 2.5 min (3 steps) on 16 vCPUs, summing to 14 min."]}}